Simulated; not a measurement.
{"formula": "KYCuS3", "space_group": "P2_1/m", "property": "orbital make-up of the electronic states", "method": {"name": "r²SCAN+rVV10, with Löwdin's projections of the states", "program": "our DFT code", "known_error": "In our tests on 61 crystals, our DFT code and VASP agreed within 0.05 eV on a centre and 1 point on a share nine times in ten, but another choice of orbitals often changes a share by 10 to 60% of itself, and typically moves a centre by 0.1 eV, or by 0.3 for an early metal's d and 0.7 for a metal's p."}, "notes": ["Our DFT code projects the states on free atoms' orbitals, made orthogonal by Löwdin's method, and our own script averages over energy, so counts and shares are approximate.", "A shell's centre is the mean energy of the middle 80% of its filled states, over all its element's atoms, and its marks are the means around their 10% and 90% points. Its count includes its share of the bonds, so a formally empty shell has one too.", "Energies are from the Fermi level, and states are counted down to −12 eV, or −17 for K 3p, Y 4d and S 3p. A shell may have gaps between its marks, so its centre is a mean and needn't be a level. Weight in a distant band can pull a mark far out, and the centre too.", "Densities of states are of both spins, and are converged to about 5%, except beside narrow peaks and in dips. Those at the Fermi level are averaged over about 0.1 eV, so beside a steep edge they take in its tail.", "The empty d shell of K isn't projected on, though those of Ca, Sr and Ba are. So the other atoms' figures take in part of that weight, and can read up to about a fifth higher than they would beside one of those three.", "The rest of the states lies in shells that aren't named, such as most elements' outer s, or in no orbital, as between the atoms. Most metals' empty p shells aren't projected on, so their neighbours' counts and shares take in part of that weight.", "The d shell of Y is wide enough to take in part of the neighbours' states, so its weight in the filled states and at the Fermi level can be too high."], "values": {"filled_shells": {"K 3p": {"electrons_per_atom": 6.0, "centre_eV": -12.94, "lower_mark_eV": -13.1, "upper_mark_eV": -12.6}, "Y 4d": {"electrons_per_atom": 1.8, "centre_eV": null, "lower_mark_eV": null, "upper_mark_eV": -1.1}, "Cu 3d": {"electrons_per_atom": 9.5, "centre_eV": -2.62, "lower_mark_eV": -4.1, "upper_mark_eV": -0.8}, "S 3p": {"electrons_per_atom": 4.9, "centre_eV": -2.1, "lower_mark_eV": -4.3, "upper_mark_eV": -0.5}}, "states_at_the_fermi_level_per_eV_per_atom": 0.54, "mean_states_per_eV_per_atom_in_ranges_from_the_fermi_level": {"−1.5 to 0 eV": 0.88, "−0.3 to 0 eV": 0.64, "0 to 0.3 eV": 0.46, "0 to 1.5 eV": 0.11}, "shares_at_the_fermi_level_percent": {"S 3p": 65, "Cu 3d": 29, "Y 4d": 3, "the rest": 3}, "states_at_the_fermi_level_per_eV_per_atom_of_its_element": {"Y 4d": 0.084, "Cu 3d": 0.94, "S 3p": 0.71}}, "structure": {"cell": {"a": 8.561, "b": 3.923, "c": 9.039, "beta": 105.5}, "sites": [["K", "2e", 0.1979, 0.25, 0.2364], ["Y", "2e", 0.6711, 0.25, 0.1426], ["Cu", "2e", 0.0824, 0.25, 0.6048], ["S", "2e", 0.1103, 0.25, 0.8621], ["S", "2e", 0.5413, 0.25, 0.8345], ["S", "2e", 0.8164, 0.25, 0.4635]], "relaxed_in": "r²SCAN+rVV10", "starting_structure": "a calculated one from the Alexandria database"}, "ground_state": {"method": "r²SCAN+rVV10", "program": "our DFT code", "energy_above_hull_meV_per_atom": 89, "magnetic_order": "none"}, "notes_on_the_results": {"notes": ["Part of Y 4d lies far down, among the s bands, which pull its lower mark down to −11.5 eV, and can pull its centre too, which comes out at −3.18 eV, so neither is given as a value.", "Within 1.5 eV of the Fermi level the density of states, per eV and atom and averaged over about 0.1 eV, is highest (1.27) at the lower end of that range. Within 1.5 eV of the Fermi level it is lowest (0.000) at the upper end of that range."]}, "run_times": {"this_property": ["Our DFT code, r²SCAN+rVV10 single point with density of states (12 atoms, 180 k-points, 1,088-point k-mesh for the density of states): 76 s on 16 vCPUs (Intel Xeon)."]}}